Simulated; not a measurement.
{"material": "amorphous La₂O₃", "defect": "Mg in place of La", "method": "These results are calculated by density functional theory, in the hybrid HSE06 unless a key names another functional. The film is modelled by 6 periodic cells, with no surface, which were chosen from 9 for a low energy and a wide gap. First the learned potential PET-MAD-S 1.6 quenched them from the melt at about 400 K/ps, with springs to keep hot anions from pairing. r²SCAN then aged each by keeping whichever of over 100 local disturbances lowered it, and r²SCAN+rVV10 relaxed it to zero stress. Plain r²SCAN then relaxed its atoms once more. Each site is a random La atom of a cell. The film only relaxes about the defect, and isn't melted or annealed with it, so an impurity that was there during growth may be bonded otherwise. Our plane-wave PAW DFT code relaxed each charge at fixed volume and spin, first in r²SCAN (500 eV) from distorted starts and from the neighbouring charges' structures, and then in HSE06 (450 eV) from the best of those, at Γ. Spin–orbit coupling and zero-point motion are left out. Charged cells have Kumagai and Oba's correction, and vertical levels that of Gake et al., both in our own code, with the film's dielectric constants from perturbation theory in r²SCAN, at Γ in one to three of its cells.", "known_error": "In our tests, mostly on vacancies, H and main-group guests in oxides and nitrides, a site's thermodynamic level in HSE06 moved by 0.05 eV in VASP at the same structures (root mean square), by 0.2 in a cell four times as large, and by 0.2 with 60% more starts, which moved a mean of six sites by 0.1. Most hardly moved, and a few by 1 eV or more. Those starts moved HSE06's vertical levels by 0.4 eV, and formation energies in both HSE06 and r²SCAN by 0.2, apart from two sites in Si₃N₄. Where we compared them, HSE06's gaps of such cells lay from about 1.5 eV under measured ones (SiO₂ and AlN) to about 1 over (Nb₂O₅), so whether a level near an edge is in a real film's gap isn't settled.", "check_against_measurements": "In HSE06, eleven vertical levels in amorphous oxides were 0.9 eV from measured absorption, photoemission and detrapping energies (root mean square), which misses our bar of 0.6, though an absorption also has the attraction that these leave out. The error in a change was 1.2 eV, against 2.1 for predicting none. HSE06's thermodynamic levels in two silicate glasses failed against redox potentials in melts: under 80% of pairs were in order, and changes were worse than predicting none. A melt compensates each charge and these cells don't, and the errors follow the defect's charge, by about 1 eV for each unit.", "definitions": "A level is the Fermi level at which two relaxed charges are equal in energy, whatever barrier lies between them. A vertical level keeps the atoms of its first charge, and has no attraction between electron and hole. Each method's edges are its own highest filled and lowest empty levels of the same cell with nothing added. They can be tail states, and they and the film's own traps can lie on the miscoordinated atoms that a fast quench leaves. U is the level at which a charge gains an electron less that at which it loses one. It is given only at sites where every carrier is on or beside the defect, and the spin on the Mg changes in both steps with no bond between anions made or broken, so its mean needn't be the difference of the mean levels. A carrier counts as spread if under about half of it lies in a sphere of 15 atoms' volume. So small a cell can't hold a shallow, hydrogen-like state. A state with no unpaired electron is spin-restricted. Each method has its own state of each charge, which is the lowest that it found, except that one with a spread carrier has to be 0.7 eV lower to count, and one with a carrier trapped elsewhere 0.5 eV. Charges that weren't tried can be lower, as the film itself can trap further carriers. A bond is any contact within 0.45 Å of the covalent radii's sum that no third atom bridges at over 80°. Formation energies have the Fermi level at the method's own valence edge, and exchange atoms with hcp Mg and double hcp La. They leave out what the glass itself gained, where undoing the defect shows a gain. If the Mg held all the change, its formal valence would be the charge plus 3. An atom's spin or share is that in its Voronoi cell.", "charges_tried": ["0", "−1"], "site": "3 of 6", "place_angstrom": [3.98, 11.62, 10.92], "bonds_of_the_La_that_was_there_in_r2scan": "O at 2.33, O at 2.39, O at 2.47, O at 2.48, O at 2.63, O at 2.71 Å", "the_host_cells_atoms_by_number_of_bonds_in_r2scan": {"La": {"5": 4, "6": 26, "7": 11, "8": 1}, "O": {"3": 3, "4": 49, "5": 10, "6": 1}}, "structure_before_relaxing_made_from_the_r2scan_host": {"lattice_angstrom": [[12.016, 0.162, -0.108], [0.164, 12.496, -0.089], [-0.107, -0.09, 12.37]], "positions_angstrom": {"La1": [8.09, 1.04, 2.44], "La2": [10.42, 8.41, 5.29], "La3": [-0.1, 2.39, 2.33], "La4": [6.99, 3.82, 8.95], "La5": [6.84, 1.63, 11.67], "La6": [10.46, 0.33, 5.22], "La7": [6.87, 6.96, 11.58], "La8": [8.24, 8.17, 2.29], "La9": [6.95, 2.65, 5.37], "La10": [9.88, 7.03, 9.17], "La11": [1.73, 8.96, 7.64], "La12": [0.61, 5.46, 6.5], "La13": [4.09, 5.59, 7.23], "La14": [5.44, 10.59, 2.0], "La15": [4.31, 4.54, 11.42], "La16": [10.5, 10.83, 1.85], "La17": [5.06, 8.24, 4.88], "La18": [2.74, 5.06, 3.24], "La19": [1.53, 2.1, 5.25], "La20": [10.28, 0.56, 11.14], "La21": [1.36, 2.12, 11.33], "La22": [0.82, 9.83, 11.17], "La23": [10.09, 4.97, 3.71], "La24": [1.81, 8.53, 3.94], "La25": [10.39, 3.1, 8.25], "La26": [7.29, 0.26, 8.06], "La27": [10.23, 10.38, 8.37], "La28": [7.69, 10.49, 11.68], "La29": [0.91, -0.04, 8.38], "La30": [6.61, 9.13, 8.41], "La31": [4.17, 1.62, 1.96], "La32": [3.94, 2.12, 8.11], "La33": [3.46, 7.8, 0.71], "La34": [1.84, 11.6, 1.88], "La35": [6.62, 4.45, 1.97], "La36": [7.77, 6.21, 6.21], "La37": [7.89, 10.69, 4.97], "La38": [4.38, 11.75, 5.57], "La39": [9.56, 4.2, 12.11], "La40": [11.58, 7.22, 1.03], "La41": [1.01, 6.06, 10.17], "O42": [9.82, 9.05, 0.65], "O43": [1.26, 7.61, 11.94], "O44": [11.86, 8.51, 9.18], "O45": [8.92, 2.59, 10.29], "O46": [5.72, 7.41, 7.06], "O47": [6.34, 10.86, 6.94], "O48": [0.58, 9.56, 2.28], "O49": [10.22, 6.06, 5.81], "O50": [6.15, 2.35, 3.12], "O51": [3.91, 8.79, 2.81], "O52": [0.32, 0.38, 3.64], "O53": [2.62, 3.73, 6.58], "O54": [11.26, 2.4, 12.38], "O55": [11.62, 11.53, 9.78], "O56": [3.37, 6.47, 4.98], "O57": [8.02, 0.51, 4.67], "O58": [4.53, 4.22, 9.1], "O59": [2.13, 6.62, 8.14], "O60": [2.72, 0.95, 9.76], "O61": [5.93, 1.59, 9.54], "O62": [8.09, 8.43, 10.17], "O63": [5.25, 2.86, 0.33], "O64": [6.81, 4.64, 11.18], "O65": [5.87, 10.48, 10.16], "O66": [5.72, 10.38, 4.26], "O67": [11.59, 5.16, 8.44], "O68": [8.32, 2.35, 7.31], "O69": [7.88, 10.73, 2.4], "O70": [11.08, 4.86, 1.6], "O71": [0.34, 4.13, 4.52], "O72": [11.8, 1.82, 9.55], "O73": [8.12, 6.11, 1.14], "O74": [1.67, 6.81, 2.33], "O75": [3.26, 9.58, 5.79], "O76": [7.74, 4.77, 4.2], "O77": [6.17, 4.46, 6.73], "O78": [0.59, 7.74, 5.82], "O79": [8.89, 12.37, 12.69], "O80": [10.71, 6.13, 11.22], "O81": [5.46, 1.21, 6.56], "O82": [3.86, 12.18, 3.16], "O83": [8.54, 5.4, 8.36], "O84": [1.99, 4.29, 11.29], "O85": [2.57, 0.61, 6.73], "O86": [9.27, 11.73, 6.82], "O87": [14.35, 10.63, 9.37], "O88": [2.57, 0.74, 0.43], "O89": [5.75, -0.14, 0.42], "O90": [3.02, 10.16, 12.54], "O91": [4.43, 5.47, 1.65], "O92": [7.6, 8.12, 4.58], "O93": [12.02, 11.83, 0.25], "O94": [8.65, 11.66, 9.81], "O95": [4.6, 6.82, 11.29], "O96": [10.21, 10.54, 4.2], "O97": [9.96, 2.22, 3.42], "O98": [6.44, 8.77, 0.72], "O99": [10.35, 7.37, 3.17], "O100": [0.09, 10.6, 7.09], "O101": [2.34, 2.74, 2.95], "O102": [8.15, 2.97, 0.99], "O103": [11.69, 1.76, 6.62], "O104": [8.92, 8.48, 7.31], "Mg105": [3.98, 11.62, 10.92]}}, "gap_in_hse06_ev": 4.67, "gap_in_r2scan_ev": 3.67, "levels": [{"charges": "0/−1", "above_valence_edge_in_hse06_ev": 0.87, "below_conduction_edge_in_hse06_ev": 3.8, "above_valence_edge_in_r2scan_ev": 0.07, "notes_on_hse06": ["Here the spin changes on the atoms beside the Mg, and hardly on the Mg itself."]}], "vertical_levels": [{"from_charge": "0", "to_charge": "−1", "above_valence_edge_in_hse06_ev": 2.39, "below_conduction_edge_in_hse06_ev": 2.28}], "states_in_hse06": [{"charge": "0", "unpaired_electrons": 1, "carriers": "on or beside the defect", "lowest_of_the_charges_tried_at_fermi_levels": "below 0.87 eV", "formation_energy_in_r2scan_ev": 5.0, "bonds_of_the_added_Mg": "O at 1.96, O at 2.04, O at 2.06, O at 2.07 Å", "atoms_with_most_spin": [{"atom": "O65", "spin": 0.95, "from_the_added_atom_angstrom": 2.1, "bonds": "Mg at 2.07, La at 2.73, La at 2.83 Å"}], "other_minima": [{"uncorrected_energy_over_this_in_hse06_ev": 0.31, "unpaired_electrons": 1}], "unpaired_electrons_tried_in_either_method": [1], "starts": {"HSE06": 3, "r²SCAN": 9}, "largest_force_ev_per_angstrom": 0.026, "relaxed_positions_of_atoms_that_moved_over_0.15_angstrom": {"La1": [7.96, 0.93, 2.36], "La3": [0.06, 2.25, 2.3], "La5": [6.53, 1.7, 11.66], "La12": [0.52, 5.53, 6.63], "La14": [5.54, 10.73, 1.99], "La16": [10.68, 10.9, 1.9], "La19": [1.54, 2.27, 5.49], "La21": [1.57, 1.96, 11.36], "La22": [0.7, 9.81, 11.07], "La23": [10.19, 4.85, 3.8], "La25": [10.48, 2.96, 8.33], "La28": [7.95, 10.39, 11.76], "La31": [4.13, 1.83, 2.04], "La32": [3.98, 1.99, 8.29], "La33": [3.33, 8.08, 0.59], "La35": [6.74, 4.48, 2.12], "La39": [9.64, 4.08, 12.18], "O44": [11.7, 8.5, 9.1], "O45": [9.07, 2.69, 10.26], "O52": [0.01, 0.06, 3.29], "O53": [2.55, 3.75, 6.82], "O60": [2.83, 0.53, 9.88], "O61": [6.04, 1.63, 9.43], "O63": [4.5, 2.39, -0.25], "O64": [6.59, 4.42, 11.34], "O65": [5.54, 10.57, 10.31], "O67": [11.38, 5.15, 8.51], "O68": [8.34, 2.5, 7.35], "O71": [0.42, 4.3, 4.69], "O72": [11.96, 1.73, 9.58], "O79": [9.13, 12.22, 12.78], "O83": [7.88, 5.99, 8.69], "O84": [1.92, 4.2, 11.14], "O87": [14.27, 10.46, 9.24], "O88": [1.98, 1.23, 1.09], "O89": [6.05, 0.26, 1.03], "O90": [2.97, 10.32, 12.24], "O91": [4.42, 4.63, 1.79], "O93": [12.11, 11.73, 0.1], "O95": [4.61, 6.82, 11.57], "O97": [10.14, 2.37, 3.6], "O98": [6.63, 8.91, 0.56], "O101": [2.38, 2.75, 3.38], "O104": [8.82, 8.59, 7.26], "Mg105": [3.57, 11.21, 10.48]}}, {"charge": "−1", "unpaired_electrons": 0, "lowest_of_the_charges_tried_at_fermi_levels": "above 0.87 eV", "formation_energy_in_r2scan_ev": 5.07, "correction_included_in_hse06_ev": 0.24, "bonds_of_the_added_Mg": "O at 2.00, O at 2.00, O at 2.15, O at 2.16 Å", "unpaired_electrons_tried_in_either_method": [0], "starts": {"HSE06": 2, "r²SCAN": 8}, "largest_force_ev_per_angstrom": 0.028, "relaxed_positions_of_atoms_that_moved_over_0.15_angstrom": {"La3": [0.05, 2.33, 2.31], "La5": [6.5, 1.72, 11.67], "La18": [2.89, 5.14, 3.22], "La21": [1.54, 1.95, 11.37], "La25": [10.5, 2.93, 8.3], "La32": [3.95, 1.98, 8.29], "La33": [3.47, 7.99, 0.59], "La41": [0.87, 5.99, 10.19], "O42": [9.92, 8.95, 0.74], "O45": [9.07, 2.7, 10.23], "O46": [5.6, 7.52, 7.06], "O50": [6.1, 2.51, 3.13], "O53": [2.53, 3.74, 6.76], "O60": [2.85, 0.53, 9.92], "O61": [6.03, 1.66, 9.43], "O62": [8.07, 8.62, 10.22], "O63": [4.56, 2.55, -0.08], "O64": [6.59, 4.46, 11.28], "O65": [5.65, 10.55, 10.2], "O67": [11.37, 5.14, 8.47], "O71": [0.2, 4.05, 4.72], "O72": [11.96, 1.71, 9.58], "O79": [8.98, 12.22, 12.71], "O83": [7.9, 5.98, 8.72], "O84": [1.91, 4.18, 11.12], "O87": [14.33, 10.42, 9.26], "O88": [1.94, 1.22, 1.11], "O89": [5.98, 0.2, 0.98], "O90": [2.99, 10.28, 12.32], "O91": [4.51, 5.32, 1.6], "O101": [2.49, 2.89, 3.32], "O102": [8.0, 2.91, 0.92], "O103": [11.68, 1.61, 6.67], "Mg105": [3.75, 11.1, 10.48]}}]}